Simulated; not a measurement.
{"formula": "K4B10O15(OH)4", "space_group": "C2/c", "property": "a calculation that gave no result", "of": {"calculation": "Bader's analysis"}, "method": {"name": "Bader's analysis, for the crystal as relaxed in r²SCAN", "program": "dft"}, "notes": ["The remaining notes are on the crystal's structure and ground state.", "The gap in r²SCAN is typically 20 to 30% too narrow, by our tests."], "structure": {"cell": {"a": 18.021, "b": 6.852, "c": 13.239, "beta": 95.19}, "sites": [["K", "8f", 0.0611, 0.1333, 0.4326], ["K", "8f", 0.2162, 0.3907, 0.347], ["H", "8f", 0.0625, 0.3428, 0.2239], ["H", "8f", 0.1684, 0.0912, 0.8451], ["B", "8f", 0.036, 0.34, 0.83], ["B", "8f", 0.0828, 0.1569, 0.6879], ["B", "8f", 0.109, 0.3909, 0.9977], ["B", "8f", 0.1303, 0.1645, 0.1453], ["B", "8f", 0.2259, 0.4038, 0.0993], ["O", "4e", 0, 0.5392, 0.25], ["O", "8f", 0.019, 0.2063, 0.6299], ["O", "8f", 0.0731, 0.4598, 0.9104], ["O", "8f", 0.0887, 0.2327, 0.0495], ["O", "8f", 0.0939, 0.2267, 0.233], ["O", "8f", 0.0957, 0.2191, 0.7866], ["O", "8f", 0.136, 0.0474, 0.6455], ["O", "8f", 0.1739, 0.4949, 0.0317], ["O", "8f", 0.2049, 0.0123, 0.8883], ["O", "8f", 0.2089, 0.2414, 0.1503]], "relaxed_in": "r²SCAN", "starting_structure": "a measured one from the Crystallography Open Database"}, "ground_state": {"method": "r²SCAN", "program": "dft", "energy_above_hull_meV_per_atom": 0, "magnetic_order": "none"}, "notes_on_the_results": {"notes": ["The DFT code has no result, since this run didn't finish."]}, "run_times": {"this_calculation": ["r²SCAN single point with Bader charges, stopped by an error, 3 runs (74 atoms, 48 k-points): 99 s to 3.7 min each on 16 vCPUs (AMD EPYC), summing to 7.2 min."]}}